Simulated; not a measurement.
{"formula": "NaFeInF6", "space_group": "P4_2nm", "property": "relaxed structure and formation energy", "method": {"name": "r²SCAN+U (U = 2.5 eV on Fe)", "program": "dft", "known_error": "On oxides and halides with a U in our tests, it missed measured formation enthalpies by 0.03 eV per atom and volumes by 1% on average. Its competing phases and elements may have used any of our builds. Put on one zero, their energies agreed within 0.13 meV per atom in nine of ten, but about one magnetic run in fifty ended in another state."}, "notes": ["A learned potential took the relaxation's first steps, and DFT finished it. No distortion of lower symmetry was looked for, except any that an order of spins or orbitals brings, so the crystal may be unstable against one.", "The hull is built from a list of measured and predicted phases of these elements, in the same method. Most of those were relaxed by a learned potential and then loosely by DFT, which in a few left the potential's cell as it was.", "The energies of the metals with a U, and of O₂, F₂ and Cl₂, each have a shift that is fitted to measured formation enthalpies.", "In our tests on fluorides of Cr and Co, the method favoured the metal's higher valence by about 0.2 eV per metal atom, which bears on the energy above the hull.", "A label such as F1 counts that element's sites, in the structure's order.", "The formation energy is relative to bcc Na, Fe's fitted energy, tetragonal In and F₂'s fitted energy.", "Our list of phases has no other structure of this formula, so none was compared.", "Its gap is called direct or indirect in the zone of the magnetic cell, which is twice as large as the crystal's primitive cell and folds its bands.", "In our tests on five chlorides and bromides, the gap in r²SCAN with a U was up to 1.5 eV too narrow. We have tested no fluoride, whose gap may be several eV too narrow.", "r²SCAN+U can choose the wrong magnetic order, or give one to a crystal that really has none."], "caution": "Some of these results are doubtful; see the notes after them.", "structure": {"cell": {"a": 4.914, "c": 9.995}, "sites": [["Na", "2a", 0, 0, 0], ["Fe", "2a", 0, 0, 0.3334], ["In", "2a", 0, 0, 0.6665], ["F", "4c", 0.1845, 0.1845, 0.5012], ["F", "4c", 0.2027, 0.2027, 0.1758], ["F", "4c", 0.2075, 0.2075, 0.8201]], "relaxed_in": "r²SCAN+U (U = 2.5 eV on Fe)", "before_relaxation": {"source": "a guess, made by putting other elements into another crystal's structure, and relaxing or resizing it with learned potentials", "space_group": "P4_2nm", "cell": {"a": 4.915, "c": 9.919}, "sites": [["Na", "2a", 0, 0, 0], ["Fe", "2a", 0, 0, 0.3329], ["In", "2a", 0, 0, 0.6664], ["F", "4c", 0.1855, 0.1855, 0.4999], ["F", "4c", 0.2018, 0.2018, 0.1749], ["F", "4c", 0.2094, 0.2094, 0.8212]]}}, "values": {"formation_energy_eV_per_atom": -2.787, "energy_above_hull_meV_per_atom": 1, "band_gap_eV": 2.06, "gap_is_direct": true, "least_direct_gap_eV": 2.06, "density_g_per_cm3": 4.23, "volume_Å3_per_atom": 13.41, "magnetic_order": "antiferromagnetic", "kind_of_order_is_decided_in_this_method": false, "net_moment_μB_per_formula_unit": 0.0, "dimensions_of_bonding": 3, "is_polar": true, "nearest_neighbours_Å": {"Fe–F": 2.04, "In–F": 2.07, "Na–F": 2.19}, "neighbours": {"Na": "6 F (2 at 2.19, 2 at 2.25 and 2 at 2.30 Å) [NaF₆ octahedron, angles 77 to 103°]", "Fe": "6 F (2 at 2.04 and 4 at 2.11 Å) [FeF₆ octahedron, angles 75 to 101°]", "In": "6 F (2 at 2.07, 2 at 2.09 and 2 at 2.11 Å) [InF₆ octahedron, angles 76 to 99°]", "F1": "1 In at 2.09 Å, 1 Fe at 2.11 Å and 1 Na at 2.19 Å", "F2": "1 In at 2.07 Å, 1 Fe at 2.11 Å and 1 Na at 2.25 Å", "F3": "1 Fe at 2.04 Å, 1 In at 2.11 Å and 1 Na at 2.30 Å"}, "shortest_distances_of_other_pairs_Å": {"Fe–In": 3.33, "Na–Fe": 3.33, "Na–In": 3.33}, "lowest_mixture_of_other_formulas": [{"formula": "NaInF4", "space_group": "P2_1", "share_of_atoms": 0.667, "formation_energy_eV_per_atom": -2.914, "structure_is_from": "our own calculations"}, {"formula": "FeF2", "space_group": "P4_2/mnm", "share_of_atoms": 0.333, "formation_energy_eV_per_atom": -2.537, "structure_is_from": "the Materials Project"}], "energy_above_that_mixture_meV_per_atom": 1}, "notes_on_the_results": {"notes": ["The lowest orders that were compared lie within 1 meV per magnetic atom of each other, so in this method the crystal would order only below about 10 K, if at all, unless other pairs of spins couple more strongly.", "Through its 6 F, Na shares edges with 1 Fe and 1 In, and corners with 4 Fe and 4 In. Through its 6 F, Fe shares edges with 1 Na and 1 In, and corners with 4 Na and 4 In. Through its 6 F, In shares edges with 1 Na and 1 Fe, and corners with 4 Na and 4 Fe.", "The relaxed crystal is itself among the listed phases, one built by analogy with a form of NaMnInF₆.", "The magnetic order is undecided, since the lowest states are too close to rank with confidence.", "The gap depends on the order: in r²SCAN+U and on the same k-points, another state, with a net moment of 4.0 μB per formula unit, has a gap that is 0.12 eV narrower.", "Occupations of the d shells' natural orbitals, out of 1 for each spin, with U = 2.5 eV on Fe: Fe, majority 1.00 × 4, 0.99 and minority 0.99, 0.09, 0.06, 0.03, 0.02.", "The electrons with a U may settle in several states, and this is the lowest that a search found in this cell."]}, "run_times": {"relaxation_and_ground_state": ["The learned potential PET-OMat, first guess at the structure, which DFT may not use (18 atoms): 7 s on 4 vCPUs (AMD EPYC).", "r²SCAN+U single point, 11 runs: from 8 s (18 atoms, 75 k-points, light settings) to 52 s (36 atoms, 32 k-points, spin-polarised, light settings) on 4 vCPUs (Intel Xeon), summing to 6.2 min.", "r²SCAN+U single point, 6 runs (spin-polarised): from 10 s (36 atoms, 32 k-points, light settings) to 81 s (36 atoms, 96 k-points) on 16 vCPUs, summing to 3.5 min.", "r²SCAN+U search for the lowest filling of the orbitals, 2 runs (spin-polarised, light settings): 50 s (36 atoms, 6 k-points) and 79 s (18 atoms, 8 k-points) on 4 vCPUs (Intel Xeon).", "r²SCAN+U relaxation (18 atoms, 75 k-points, spin-polarised, 6 steps): 15 s on 16 vCPUs (Intel Xeon).", "r²SCAN+U single point with band energies, 2 runs (36 atoms, 96 k-points, spin-polarised): 1.7 min (bands at 26 k-points) and 2.8 min (bands at 74 k-points) on 16 vCPUs (Intel Xeon).", "Together these used 2.8 vCPU-hours."]}}